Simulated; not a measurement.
{"material": "Pnma Pt₂Ge₃(100) on P6₃/mmc Be(0001)", "family": "joints between two conductors", "design": {"substrate": "Be", "film": "Pt2Ge3", "fit": 1}, "method": "One abrupt interface between two stoichiometric slabs in vacuum, at 0 K, with the film strained to the substrate. Indices are on the axes of each space group's standard setting. Each crystal was relaxed beforehand in r²SCAN+rVV10 in VASP. The learned potential PET-MAD ranked its faces and endings, and with D3 chose the arrangement, and but for magnetic metals and some other magnets set the film's thinning and inner displacements and each slab's far face, which DFT holds as they are. r²SCAN+rVV10 in our DFT code (PAW, 480 eV, dipole correction) relaxed up to 6 Å on each side of the interface, and the same atoms of each slab alone, for up to three pairs of endings. The values are those of the pair with the highest work of separation less the cost of its two cuts, which is the potential's. That pair's bare film is then compared, by its shape, with a table, made once beforehand, of the substrates that this library's calculations relaxed for the same cut of its face. Here the most like of them lies clearly above the lowest in a cell that tiles this one, of those with no more paired anions. So the film is also started from that lowest slab, strained to fit, and relaxed and run in the same way as the search's. It ends 0.31 J/m² lower, so the work of separation, the film's bare levels and the contact potential are that film's.", "check_against_measurements": {"summary": "The works were compared with published values for 30 pairs. The 6 pairs of solid elements, whose values rest on estimated surface energies, were 0.27 J/m² off (root mean square), but the 24 of a metal on a carbide, nitride or boride, mostly measured as liquid drops and then raised by 28% (the median by which the solid metals' calculated surface energies exceed their liquids' measured surface tensions), were 1.3 J/m² too high on average, and their differences hardly beat predicting none (1.15 against 1.26 J/m²). The work functions of 41 faces, nearly all of elements, were 0.31 eV off, and 0.11 eV too low on average. Works between other compounds, and the distance, are unchecked. About a fifth of the library was added after this comparison: most of its magnets, ordered alloys and semimetals, every crystal of over 24 atoms, and those with Pr, Nd or a noble gas.", "properties": {"work of separation": {"bar": "missed, with an error in a change of 1.18 J/m², against a bar of 0.45 and 1.44 for predicting no change", "least_change_taken_as_resolved": "1.45 J/m²"}, "contact potential": {"bar": "missed, with an error in a change of 0.41 eV, against a bar of 0.30 and 0.82 for predicting no change", "least_change_taken_as_resolved": "0.45 eV"}}}, "warnings": ["Nothing tests how far the two crystals would react in time, or whether this interface could be grown. Other faces, endings or oxygen contents can give very different values."], "caution": "Some of these results are doubtful; see the notes after them.", "substrate": {"formula": "Be", "space_group": "P6_3/mmc", "lattice_lengths_A": [2.261, 2.261, 3.574], "face": "(0001)", "cells_in_the_ending": 1, "outer_planes_before_relaxing": "Be, Be at 1.8 Å", "bare_work_function_eV": 5.46}, "film": {"formula": "Pt2Ge3", "space_group": "Pnma", "lattice_lengths_A": [16.372, 3.434, 6.205], "face": "(100)", "cells_in_the_ending": 1, "outer_planes_before_relaxing": "Pt, Ge at 1.0 Å, Ge at 1.6 Å, Pt at 2.6 Å", "on_the_relaxed_bare_face": "each element's outermost atom lies at a depth of 0.0 Å for Ge and 1.0 Å for Pt", "note": "The lattice lengths are the unstrained crystal's, and the bare levels the strained film's.", "bare_work_function_eV": 4.62}, "fit": "3 cells of Pt₂Ge₃(100) on 14 of Be(0001), with [001] along [5-4-10], in 62.0 Å² and 144 atoms; the film is strained by +0.6% and −3.6% in the plane and +1.6% along its normal", "values": {"work_of_separation_J_per_m2": 2.47, "shortest_distance_across_A": 2.1, "contact_potential_eV": -0.84}, "standard_errors": {}, "definitions": {"work_of_separation_J_per_m2": "The energy to part the interface into two relaxed slabs, with the film still strained.", "shortest_distance_across_A": "The shortest distance between an atom of the substrate and one of the film.", "contact_potential_eV": "The film's work function less the substrate's, on the bare faces that join."}, "search": ["the learned potential PET-MAD, with D3's dispersion, relaxed 32 placings of 2 pairs of endings, and has a work of separation of 2.57 J/m² for this one, against its own bare slabs", "Be ends, before relaxing and in one cell of its face, in Be, Be at 1.8 Å", "Pt₂Ge₃ ends, before relaxing and in one cell of its face, in Pt, Ge at 1.0 Å, Ge at 1.6 Å, Pt at 2.6 Å"], "other_endings": ["with Pt₂Ge₃ ending in Ge, Ge at 0.7 Å, Pt₂ at 1.8 Å, Ge at 3.0 Å, the search's own cells rank 0.97 J/m² behind in the same DFT, and that pair was taken no further"], "bonding": "shortest distance across 2.10 Å (Pt–Be, the film's atom first); contacts within 1.17 times their covalent radii and 0.7 Å of both atoms' shortest: Pt–Be 19.4 per nm² at 2.10–2.68 Å, Ge–Be 1.6 per nm² at 2.49 Å", "structure": {"cell_A": [[-1.131, 5.875, 0.0], [-10.176, -1.958, 0.0], [0.0, 0.0, 40.32]], "symbols": "Be Be Be Be Be Be Be Be Be Be Be Be Be Be Be Be Be Be Be Be Be Be Be Be Be Be Be Be Be Be Be Be Be Be Be Be Be Be Be Be Be Be Be Be Be Be Be Be Be Be Be Be Be Be Be Be Be Be Be Be Be Be Be Be Be Be Be Be Be Be Be Be Be Be Be Be Be Be Be Be Be Be Be Be Ge Ge Pt Pt Ge Ge Pt Ge Ge Pt Ge Ge Pt Pt Ge Ge Pt Ge Ge Pt Ge Ge Pt Pt Ge Ge Pt Ge Ge Pt Ge Ge Pt Pt Ge Ge Pt Ge Ge Pt Ge Ge Pt Pt Ge Ge Pt Ge Ge Pt Ge Ge Pt Pt Ge Ge Pt Ge Ge Pt", "substrate_atoms": 84, "positions_from_the_learned_potential_A": [[-9.05, 1.31, 7.05], [-7.91, 0.66, 8.88], [-9.04, 1.31, 10.66], [-7.91, 0.64, 12.44], [-9.02, 1.27, 14.17], [-7.93, 0.67, 16.13], [-10.18, 3.26, 7.05], [-9.05, 2.61, 8.88], [-10.17, 3.27, 10.66], [-9.05, 2.6, 12.41], [-10.21, 3.27, 14.16], [-9.01, 2.62, 15.72], [-6.79, 1.31, 7.05], [-5.65, 0.66, 8.88], [-6.78, 1.31, 10.66], [-5.64, 0.65, 12.45], [-6.8, 1.26, 14.19], [-5.69, 0.69, 16.17], [-7.92, 3.26, 7.05], [-6.78, 2.61, 8.88], [-7.91, 3.27, 10.66], [-6.77, 2.6, 12.41], [-7.9, 3.27, 14.11], [-6.79, 2.59, 15.73], [-7.92, -0.65, 7.05], [-6.78, -1.3, 8.88], [-7.91, -0.65, 10.66], [-6.78, -1.3, 12.45], [-7.93, -0.7, 14.29], [-7.88, 4.52, 16.16], [-4.52, 1.31, 7.05], [-3.39, 0.66, 8.88], [-4.52, 1.31, 10.66], [-3.39, 0.66, 12.46], [-4.55, 1.34, 14.32], [-3.38, 0.73, 16.15], [-5.65, 3.26, 7.05], [-4.52, 2.61, 8.88], [-5.65, 3.27, 10.66], [-4.51, 2.61, 12.44], [-5.62, 3.29, 14.16], [-4.55, 2.67, 16.14], [-5.65, -0.65, 7.05], [-5.65, 4.57, 8.88], [-5.65, -0.65, 10.66], [-5.65, 4.58, 12.44], [-5.66, -0.66, 14.26], [-5.66, 4.62, 16.09], [-2.26, 1.31, 7.05], [-1.13, 0.66, 8.88], [-2.26, 1.31, 10.66], [-1.13, 0.66, 12.46], [-2.26, 1.29, 14.24], [-1.15, 0.68, 16.07], [-3.39, 3.26, 7.05], [-2.26, 2.61, 8.88], [-3.39, 3.27, 10.66], [-2.26, 2.61, 12.43], [-3.39, 3.28, 14.19], [-2.23, 2.6, 15.89], [-3.39, -0.65, 7.05], [-3.39, 4.57, 8.88], [-3.39, -0.65, 10.66], [-3.4, 4.58, 12.45], [-3.4, -0.63, 14.26], [-3.41, 4.68, 16.04], [-10.18, -0.65, 7.05], [-9.05, -1.3, 8.88], [-10.17, -0.65, 10.66], [-9.05, -1.3, 12.45], [-10.16, -0.65, 14.28], [-9.04, -1.35, 16.2], [-1.13, 3.26, 7.05], [-10.18, 0.66, 8.88], [-1.13, 3.27, 10.66], [-10.18, 0.65, 12.44], [-1.1, 3.27, 14.23], [-10.14, 0.68, 16.13], [-2.26, 5.22, 7.05], [-1.13, 4.57, 8.88], [-2.26, 5.22, 10.66], [-1.14, 4.57, 12.44], [-2.26, 5.22, 14.25], [-1.17, 4.54, 16.12], [-9.25, 0.14, 33.27], [-8.14, 3.48, 32.61], [-7.44, -0.14, 31.48], [-9.57, 1.81, 31.35], [-9.99, 3.99, 30.27], [-7.77, 1.56, 29.58], [-7.33, -0.72, 28.57], [-8.04, 2.96, 27.53], [-9.17, -0.3, 26.98], [-9.59, 1.88, 25.93], [-10.02, 4.15, 24.95], [-7.73, 1.36, 24.28], [-7.31, -0.82, 23.21], [-9.71, 2.41, 23.0], [-9.3, 0.22, 21.85], [-8.1, 3.37, 21.34], [-7.35, -0.25, 20.28], [-7.85, 1.95, 19.43], [-8.99, -1.16, 18.64], [-9.53, 2.52, 17.78], [-2.47, 1.44, 33.27], [-1.35, 4.79, 32.61], [-0.65, 1.16, 31.48], [-2.79, 3.12, 31.35], [-3.21, 5.29, 30.27], [-0.98, 2.87, 29.58], [-0.55, 0.58, 28.57], [-1.25, 4.27, 27.53], [-2.39, 1.0, 26.98], [-2.8, 3.18, 25.93], [-3.24, 5.46, 24.95], [-0.94, 2.66, 24.28], [-0.52, 0.48, 23.21], [-2.91, 3.73, 22.99], [-2.5, 1.55, 21.91], [-1.34, 4.68, 21.27], [-0.74, 1.04, 20.18], [-0.95, 3.33, 19.25], [-2.2, -0.09, 18.41], [-2.9, 3.4, 17.83], [-5.86, 0.79, 33.27], [-4.75, 4.13, 32.61], [-4.04, 0.51, 31.48], [-6.18, 2.46, 31.35], [-6.6, 4.64, 30.27], [-4.37, 2.21, 29.58], [-3.94, -0.07, 28.57], [-4.65, 3.62, 27.53], [-5.78, 0.35, 26.98], [-6.2, 2.53, 25.93], [-6.63, 4.8, 24.95], [-4.33, 2.01, 24.28], [-3.92, -0.17, 23.21], [-6.28, 3.08, 23.03], [-5.83, 0.9, 21.92], [-4.72, 4.01, 21.29], [-3.98, 0.36, 20.21], [-4.59, 2.56, 19.32], [-5.58, -0.56, 18.47], [-6.42, 2.98, 17.78]], "relaxed_positions_A": [[-9.05, 1.31, 7.05], [-7.91, 0.66, 8.88], [-9.04, 1.31, 10.66], [-7.91, 0.65, 12.46], [-9.03, 1.28, 14.22], [-7.95, 0.7, 16.27], [-10.18, 3.26, 7.05], [-9.05, 2.61, 8.88], [-10.17, 3.27, 10.66], [-9.05, 2.61, 12.42], [-10.21, 3.27, 14.2], [-9.03, 2.65, 15.76], [-6.79, 1.31, 7.05], [-5.65, 0.66, 8.88], [-6.78, 1.31, 10.66], [-5.64, 0.66, 12.49], [-6.81, 1.28, 14.24], [-5.69, 0.71, 16.26], [-7.92, 3.26, 7.05], [-6.78, 2.61, 8.88], [-7.91, 3.27, 10.66], [-6.78, 2.61, 12.42], [-7.91, 3.28, 14.15], [-6.78, 2.62, 15.75], [-7.92, -0.65, 7.05], [-6.78, -1.3, 8.88], [-7.91, -0.65, 10.66], [-6.79, -1.29, 12.48], [-7.93, -0.69, 14.39], [-7.89, 4.54, 16.25], [-4.52, 1.31, 7.05], [-3.39, 0.66, 8.88], [-4.52, 1.31, 10.66], [-3.4, 0.67, 12.49], [-4.55, 1.35, 14.36], [-3.4, 0.71, 16.19], [-5.65, 3.26, 7.05], [-4.52, 2.61, 8.88], [-5.65, 3.27, 10.66], [-4.52, 2.61, 12.47], [-5.62, 3.3, 14.19], [-4.53, 2.66, 16.24], [-5.65, -0.65, 7.05], [-5.65, 4.57, 8.88], [-5.65, -0.65, 10.66], [-5.65, 4.58, 12.47], [-5.66, -0.66, 14.35], [-5.67, 4.61, 16.17], [-2.26, 1.31, 7.05], [-1.13, 0.66, 8.88], [-2.26, 1.31, 10.66], [-1.13, 0.65, 12.49], [-2.27, 1.29, 14.27], [-1.15, 0.67, 16.13], [-3.39, 3.26, 7.05], [-2.26, 2.61, 8.88], [-3.39, 3.27, 10.66], [-2.26, 2.62, 12.45], [-3.4, 3.28, 14.23], [-2.24, 2.58, 15.88], [-3.39, -0.65, 7.05], [-3.39, 4.57, 8.88], [-3.39, -0.65, 10.66], [-3.4, 4.58, 12.47], [-3.4, -0.63, 14.32], [-3.41, 4.65, 16.1], [-10.18, -0.65, 7.05], [-9.05, -1.3, 8.88], [-10.17, -0.65, 10.66], [-9.05, -1.29, 12.49], [-10.19, -0.63, 14.35], [-9.06, -1.35, 16.31], [-1.13, 3.26, 7.05], [-10.18, 0.66, 8.88], [-1.13, 3.27, 10.66], [-10.19, 0.65, 12.47], [-1.09, 3.29, 14.26], [-10.18, 0.67, 16.21], [-2.26, 5.22, 7.05], [-1.13, 4.57, 8.88], [-2.26, 5.22, 10.66], [-1.15, 4.57, 12.46], [-2.26, 5.22, 14.31], [-1.16, 4.54, 16.14], [-9.22, 0.09, 33.37], [-8.11, 3.44, 32.7], [-7.41, -0.19, 31.57], [-9.54, 1.77, 31.44], [-9.96, 3.94, 30.36], [-7.74, 1.52, 29.68], [-7.3, -0.77, 28.67], [-8.01, 2.92, 27.63], [-9.14, -0.35, 27.08], [-9.56, 1.83, 26.02], [-9.99, 4.11, 25.04], [-7.7, 1.31, 24.38], [-7.28, -0.87, 23.3], [-9.67, 2.39, 23.11], [-9.28, 0.19, 21.97], [-8.08, 3.33, 21.43], [-7.35, -0.29, 20.38], [-7.83, 1.9, 19.49], [-8.96, -1.27, 18.8], [-9.52, 2.42, 17.82], [-2.44, 1.4, 33.37], [-1.32, 4.74, 32.7], [-0.62, 1.12, 31.57], [-2.76, 3.07, 31.44], [-3.18, 5.25, 30.36], [-0.95, 2.82, 29.68], [-0.52, 0.54, 28.67], [-1.22, 4.22, 27.63], [-2.36, 0.96, 27.08], [-2.77, 3.14, 26.02], [-3.21, 5.41, 25.04], [-0.91, 2.62, 24.38], [-0.49, 0.44, 23.3], [-2.89, 3.7, 23.08], [-2.49, 1.51, 22.01], [-1.3, 4.64, 21.38], [-0.71, 1.0, 20.29], [-0.89, 3.27, 19.37], [-2.13, -0.17, 18.53], [-2.75, 3.35, 17.85], [-5.83, 0.74, 33.37], [-4.72, 4.09, 32.7], [-4.01, 0.47, 31.57], [-6.15, 2.42, 31.44], [-6.57, 4.6, 30.36], [-4.34, 2.17, 29.68], [-3.91, -0.12, 28.67], [-4.62, 3.57, 27.63], [-5.75, 0.31, 27.08], [-6.17, 2.49, 26.02], [-6.6, 4.76, 25.04], [-4.3, 1.96, 24.38], [-3.89, -0.21, 23.3], [-6.24, 3.05, 23.1], [-5.79, 0.87, 21.99], [-4.69, 3.97, 21.35], [-3.94, 0.35, 20.25], [-4.52, 2.54, 19.29], [-5.56, -0.67, 18.65], [-6.43, 2.9, 17.8]], "largest_force_eV_per_A": 0.033}, "notes_on_the_results": {"warnings": ["Alone, the slab of Pt₂Ge₃ has rearranged, moving an atom of Pt by 2.2 Å. Its bare levels are that slab's, and the work is measured against it.", "The joined cell is the search's own, and wasn't started again from the lower bare film, so it may not be the lowest. A lower one would have a higher work, and could have another line-up and dipole.", "The comparison with measurements had each search's own bare slabs and joined cell, so it doesn't test a work that is found this way."]}, "run_times": ["structure search with the learned potential PET-MAD and D3 (144 atoms): 249 s on 16 vCPUs (AMD EPYC).", "r²SCAN+rVV10 relaxation of a slab in our DFT code, 5 runs (60 to 144 atoms): 101 to 244 s each on 16 vCPUs (AMD EPYC, Intel Xeon).", "r²SCAN+rVV10 single point of a slab in our DFT code, 5 runs (60 to 144 atoms): 28 to 315 s each on 16 vCPUs (AMD EPYC, Intel Xeon).", "r²SCAN+rVV10 relaxation of the film that starts from the table's slab in our DFT code (60 atoms): 140 s on 16 vCPUs (Intel Xeon).", "r²SCAN+rVV10 single point of the film that starts from the table's slab in our DFT code (60 atoms): 143 s on 16 vCPUs (Intel Xeon)."]}